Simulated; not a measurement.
{"series": "Capture at the levels of N_O–Zr_Al in α-Al₂O₃", "what_changes": "the charge", "about": "These values are gathered from the members' own records, and the series may have further members that aren't given here. A pair of members is compared in the methods that have both. The methods disagree on it if two put it in opposite orders, each by more than any stated margin, and it's otherwise too close to tell if one is within that margin. Signs are counted likewise. A percentage is null where the mean size is within the margin. Agreement between methods doesn't show that they're right.", "quantities": [{"quantity": "the level above the valence band, in eV", "methods_and_checks": ["DFT, in supercells of 120 to 224 sites, with the screened hybrid HSE06, r²SCAN with 1/ε∞ of exact exchange (DD-r²SCAN), the middle-range hybrid HISS and plain r²SCAN. Each has its own band edges and its own curves, along the line between the two charges' minima. A small v is a vacancy. HSE06's levels passed their lab check, missing 55 measured ones, mostly in Si, Ge and GaN, by 0.13 eV on average (10% of the gap), while HISS's and r²SCAN's failed it. HSE06's differences within a host missed by 0.14 eV, nearly their own mean size, its only three in oxides were about 0.4 eV too shallow, and no gate oxide or silicon nitride was checked."], "members": [{"member": "(+3/+2)", "note": "+3 is never the stable charge. Its own record has further notes. It's outside the gap in r²SCAN.", "HSE06": 0.47, "DD-r²SCAN": 1.54, "HISS": 1.05, "r²SCAN": -0.27}, {"member": "(+2/+1)", "note": "Its own record has further notes.", "HSE06": 1.11, "DD-r²SCAN": 1.86, "HISS": 1.58}, {"member": "(+1/0)", "note": "Its own record has further notes.", "HSE06": 2.15, "DD-r²SCAN": 3.31, "HISS": 2.82, "r²SCAN": 1.45}, {"member": "(0/-1)", "note": "Its own record has further notes.", "HSE06": 6.87, "DD-r²SCAN": 7.88, "HISS": 7.47, "r²SCAN": 6.14}]}, {"quantity": "the mean of the two charges' relaxation energies, in eV", "methods_and_checks": ["DFT, in supercells of 120 to 224 sites, with the screened hybrid HSE06, r²SCAN with 1/ε∞ of exact exchange (DD-r²SCAN), the middle-range hybrid HISS and plain r²SCAN. Each has its own band edges and its own curves, along the line between the two charges' minima. A small v is a vacancy. These missed their lab check: 20 in HSE06, mostly in GaN, were too large by 0.17 eV on average (53% of their mean), as an offset and not a factor, though changes within a host were good to 28%."], "members": [{"member": "(+3/+2)", "note": "+3 is never the stable charge. Its own record has further notes. r²SCAN's rests on an extended curve.", "HSE06": 1.56, "DD-r²SCAN": 1.77, "HISS": 1.77, "r²SCAN": 1.38}, {"member": "(+2/+1)", "note": "Its own record has further notes. r²SCAN's rests on an extended curve.", "HSE06": 3.46, "DD-r²SCAN": 3.84, "HISS": 3.96, "r²SCAN": 2.91}, {"member": "(+1/0)", "note": "Its own record has further notes.", "HSE06": 1.38, "DD-r²SCAN": 1.5, "HISS": 1.5, "r²SCAN": 1.27}, {"member": "(0/-1)", "note": "Its own record has further notes.", "HSE06": 1.15, "DD-r²SCAN": 1.21, "HISS": 1.2, "r²SCAN": 1.13}], "agreement": {"margin": 0.03, "all methods": {"on_each_member's_sign": {"agree": 4, "disagree": 0}, "on_each_pair's_order": {"agree": 6, "disagree": 0}}, "DD-r²SCAN against HSE06": {"on_each_member's_sign": {"agree": 4, "disagree": 0}, "on_each_pair's_order": {"agree": 6, "disagree": 0}, "mean_difference": 0.193, "mean_absolute_difference_as_percent_of_the_mean_size": 10.2, "mean_absolute_difference_in_changes_between_members_as_percent_of_their_mean_size": 14.8}, "HISS against HSE06": {"on_each_member's_sign": {"agree": 4, "disagree": 0}, "on_each_pair's_order": {"agree": 6, "disagree": 0}, "mean_difference": 0.22, "mean_absolute_difference_as_percent_of_the_mean_size": 11.7, "mean_absolute_difference_in_changes_between_members_as_percent_of_their_mean_size": 20.3}, "r²SCAN against HSE06": {"on_each_member's_sign": {"agree": 4, "disagree": 0}, "on_each_pair's_order": {"agree": 6, "disagree": 0}, "mean_difference": -0.215, "mean_absolute_difference_as_percent_of_the_mean_size": 11.4, "mean_absolute_difference_in_changes_between_members_as_percent_of_their_mean_size": 23.3}}}, {"quantity": "the classical barrier to capturing an electron, in eV, where the level is in the gap and the curves give one under 2.5", "methods_and_checks": ["DFT, in supercells of 120 to 224 sites, with the screened hybrid HSE06, r²SCAN with 1/ε∞ of exact exchange (DD-r²SCAN), the middle-range hybrid HISS and plain r²SCAN. Each has its own band edges and its own curves, along the line between the two charges' minima. A small v is a vacancy. These missed their lab check: half of 16 in HSE06 were 0.12 to 2.3 eV where the measured activation energy is under 0.09, so a high one doesn't show that the real capture is slow."], "members": [{"member": "(+3/+2)", "note": "+3 is never the stable charge. Its own record has further notes. HSE06's is over 2.5."}, {"member": "(+2/+1)", "note": "Its own record has further notes. HSE06's, DD-r²SCAN's, HISS's and r²SCAN's rest on an extended curve."}, {"member": "(+1/0)", "note": "Its own record has further notes. HSE06's is over 2.5."}, {"member": "(0/-1)", "note": "Its own record has further notes.", "HSE06": 0.0, "r²SCAN": 0.0}]}, {"quantity": "the classical barrier to capturing a hole, in eV, where the level is in the gap and the curves give one under 2.5", "methods_and_checks": ["DFT, in supercells of 120 to 224 sites, with the screened hybrid HSE06, r²SCAN with 1/ε∞ of exact exchange (DD-r²SCAN), the middle-range hybrid HISS and plain r²SCAN. Each has its own band edges and its own curves, along the line between the two charges' minima. A small v is a vacancy. These missed their lab check: half of 16 in HSE06 were 0.12 to 2.3 eV where the measured activation energy is under 0.09, so a high one doesn't show that the real capture is slow."], "members": [{"member": "(+3/+2)", "note": "+3 is never the stable charge. Its own record has further notes.", "DD-r²SCAN": 0.0, "HISS": 0.07}, {"member": "(+2/+1)", "note": "Its own record has further notes."}, {"member": "(+1/0)", "note": "Its own record has further notes. r²SCAN's rests on an extended curve.", "r²SCAN": 0.02}, {"member": "(0/-1)", "note": "Its own record has further notes. HSE06's is over 2.5."}]}]}